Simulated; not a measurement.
{"formula": "SrHfO3", "space_group": "I4/mcm", "property": "Seebeck coefficient against doping and temperature", "of": {"carriers": "electrons"}, "method": {"name": "Boltzmann equation at a constant relaxation time, on HSE06's bands with spin–orbit coupling, as our own script fitted them to its levels and r²SCAN's", "program": "The DFT code and BoltzTraP2 26.3.1"}, "notes": ["BoltzTraP2 interpolated the bands from 158 k-points that symmetry leaves distinct, and misses further points near the edges by about 1 meV.", "Each mass is that of one parabolic band with as many electrons and the same conductivity or Seebeck coefficient.", "The values without an axis are for grains of all orientations side by side.", "While one sign of carrier conducts, the coefficient depends on how the relaxation time changes with energy, and not on its length. The second set of values has scattering in proportion to the density of states, which in doped crystals missed measurements by more, nearly always falling short, and sometimes had the wrong sign.", "Doping only moves the Fermi level in the static crystal's bands, which is crude at 10²¹ per cm³. Phonon drag and polarons are left out, and whether the crystal can be so doped or so heated isn't calculated.", "The remaining notes are on the crystal's structure and ground state.", "A real form can lie above another if it is made at high pressure or temperature. DFT can also misrank two forms, as r²SCAN puts rutile above anatase, and hcp Co above bcc.", "The gap in r²SCAN is typically 20 to 30% too narrow, by our tests.", "With spin–orbit coupling a gap in r²SCAN is usually too narrow, so it needn't be nearer the real one than the gap without."], "caution": "Some of these results are doubtful; see the notes after them.", "values": {"net_doping_per_cm3": [1e+18, 1e+19, 1e+20, 1e+21], "seebeck_coefficient_microvolt_per_K": {"300 K": [-458, -267, -122, -41], "600 K": [-584, -388, -210, -80], "900 K": [-656, -459, -270, -116]}, "seebeck_coefficient_with_scattering_by_density_of_states_microvolt_per_K": {"300 K": [-384, -197, -62, -20], "600 K": [-495, -300, -132, -39], "900 K": [-565, -368, -187, -61]}, "seebeck_coefficient_by_axis_microvolt_per_K": {"a": {"300 K": [-453, -262, -122, -42], "600 K": [-584, -389, -213, -83], "900 K": [-660, -463, -274, -121]}, "c": {"300 K": [-463, -272, -122, -39], "600 K": [-584, -388, -208, -77], "900 K": [-653, -455, -265, -111]}}, "conductivity_over_relaxation_time_1e18_per_ohm_m_s": {"300 K": [0.041, 0.4, 3.8, 39], "600 K": [0.039, 0.39, 3.9, 38], "900 K": [0.039, 0.39, 3.9, 38]}, "conductivity_over_relaxation_time_by_axis_1e18_per_ohm_m_s": {"a": {"300 K": [0.03, 0.3, 2.7, 29], "600 K": [0.028, 0.28, 2.8, 29], "900 K": [0.028, 0.28, 2.8, 29]}, "c": {"300 K": [0.061, 0.61, 6.1, 58], "600 K": [0.061, 0.61, 6.0, 57], "900 K": [0.059, 0.59, 5.9, 56]}}, "fermi_level_above_the_conduction_band_bottom_eV": {"300 K": [-0.07, 0.0, 0.09, 0.33], "600 K": [-0.2, -0.08, 0.06, 0.32], "900 K": [-0.36, -0.18, 0.01, 0.3]}, "conductivity_mass_in_electron_masses": {"300 K": [0.7, 0.7, 0.73, 0.72], "600 K": [0.72, 0.72, 0.73, 0.73], "900 K": [0.73, 0.73, 0.73, 0.75]}, "seebeck_mass_in_electron_masses": {"300 K": [0.76, 0.78, 0.99, 1.4], "600 K": [1.0, 1.0, 1.1, 1.4], "900 K": [1.2, 1.2, 1.2, 1.4]}, "highest_power_factor_over_relaxation_time_1e10_W_per_m_K2_s": {"300 K": 7.4, "600 K": 25, "900 K": 51}, "doping_at_that_power_factor_per_cm3": {"300 K": 4e+20, "600 K": 7e+20, "900 K": 1e+21}, "seebeck_coefficient_at_that_power_factor_microvolt_per_K": {"300 K": -73, "600 K": -99, "900 K": -116}, "with_a_coefficient_of_at_least_100_microvolt_per_K": {"highest_power_factor_over_relaxation_time_1e10_W_per_m_K2_s": {"300 K": 6.6, "600 K": 25}, "doping_at_that_power_factor_per_cm3": {"300 K": 2e+20, "600 K": 6e+20}, "seebeck_coefficient_at_that_power_factor_microvolt_per_K": {"300 K": -100, "600 K": -101}}, "gap_of_these_bands_eV": 5.64}, "structure": {"cell": {"a": 5.742, "c": 8.295}, "sites": [["Sr", "4b", 0, 0.5, 0.25], ["Hf", "4c", 0, 0, 0], ["O", "4a", 0, 0, 0.25], ["O", "8h", 0.1958, 0.6958, 0]], "relaxed_in": "r²SCAN", "starting_structure": "a calculated one from the Materials Project"}, "ground_state": {"method": "r²SCAN", "program": "dft", "energy_above_hull_meV_per_atom": 7, "magnetic_order": "none"}, "notes_on_the_results": {"notes": ["The bands are r²SCAN's, corrected by a fit to HSE06's own levels at 40 k-points. Near the edges the fit misses a point that is left out of it by about 6 meV, on average.", "The bands have a gap of 5.64 eV, against a gap of 4.58 eV in r²SCAN with spin–orbit coupling.", "Within 0.3 eV of their bottom, the conduction bands have minima at Γ (one valley) and at Γ (one valley, 0.12 eV higher).", "The highest power factor is sought among the dopings of 10¹⁷ to 10²¹ per cm³ that give the coefficient the carriers' own sign, and leave the Fermi level within 0.5 eV of the gap. At 900 K it is still rising at one of those limits. At 300 and 600 K its coefficient is under 100 μV/K in size, so the carriers' own conduction of heat would leave a poor thermoelectric.", "The remaining notes are on the crystal's structure and ground state.", "The crystal lies 7 meV per atom above another structure of this formula, one from the Materials Project in space group Pnma."], "on_the_method": {"known_error": "In our only tests with gaps over 1 eV in r²SCAN, on three oxides and TiCoSb, whose gaps reach 2.2 eV, it fell short of all 14 measured coefficients, typically by a third."}}, "run_times": {"this_property": ["r²SCAN+SOC single point with band energies, 3 runs (10 atoms, 75 k-points): from 7 s (bands at 17 k-points) to 15 s (bands at 97 k-points) on 16 vCPUs (AMD EPYC), summing to 30 s.", "r²SCAN+SOC single point with band energies, 3 runs (10 atoms, 75 k-points): from 15 s (bands at 6 k-points) to 18 s (bands at 16 k-points) on 4 vCPUs, summing to 49 s.", "Gaussian-process model of a hybrid's correction to the bands, 3 runs: 1 to 2 s each on 4 vCPUs (AMD EPYC), summing to 4 s.", "HSE06+SOC single point with band energies, 2 runs (10 atoms, 3×3×3 k-mesh, light settings): 60 s (bands at 15 k-points) and 72 s (bands at 19 k-points) on 16 vCPUs (AMD EPYC).", "BoltzTraP2, band interpolation and Boltzmann transport (10 atoms, 13 bands, 158 irreducible k-points): 6 s on 4 vCPUs (AMD EPYC).", "BoltzTraP2, band interpolation and search for valleys (10 atoms, 13 bands, 158 irreducible k-points): 3 s on 4 vCPUs (AMD EPYC).", "Together these used 47 vCPU-minutes."]}}